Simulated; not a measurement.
{"formula": "YNiZn", "space_group": "P-62m", "property": "optical response and colour of a metal", "method": {"name": "r²SCAN", "program": "dft", "known_error": "In our tests on 21 metals, its reflectance near 633 nm missed the measured one by 4 percentage points in the median, but by 19 to 28 in copper, TiN and AuAl₂, and in an earlier test by 38 in VN."}, "notes": ["The spectrum is that of independent particles, without local fields or spin–orbit coupling. The free electrons' damping isn't calculated, but taken as 0.1 eV. The transitions between bands are smeared by 0.1 eV, and their lifetimes, which would smooth peaks and dips, are left out.", "A reflectance is a flat surface's at normal incidence, and the colour is that of its mirror reflection in daylight. They and ε are means over polarisations. The film is free-standing and has that mean ε, and the sunlight is AM1.5G. The sphere is far smaller than the wavelength, and a value for a range is a mean over photon energy. The dip is the lowest clear local minimum from 390 to 750 nm, and its place is only rough.", "The lowest plasmon is taken as the first energy at which ε₁ rises through zero with an ε₂ under 2, or under 5 if that zero is sharp. The strongest peak of energy loss can lie far higher. Over 8 eV ε₁ often grazes zero, so the plasmon can be many eV wide, and another zero could have counted. Its energy hasn't been tested against measurement."], "caution": "The crystal's structure or ground state is in some doubt; see the notes after the results.", "values": {"unscreened_plasma_energy_of_free_electrons_eV": 3.84, "least_unscreened_plasma_energy_over_polarisations_eV": 3.2, "polarisation_of_plasmon_and_onset": "along c", "lowest_plasmon_eV": 14.0, "interband_onset_eV": null, "reflectance_percent": {"450 nm": 56, "550 nm": 53, "633 nm": 57, "650 nm": 58}, "permittivity_at_633_nm": {"ε1": -4.9, "ε2": 17}, "dip_in_reflectance": {"wavelength_nm": 550, "reflectance_percent": 53}, "interband_ε2": {"0.5 eV": 110, "0.75 eV": 53, "1 eV": 31, "1.25 eV": 31, "1.5 eV": 20, "2 eV": 16, "3 eV": 12, "5 eV": 5.6}, "plasmonic_quality_−ε1/ε2_at_633_nm": 0.28, "colour_CIELAB": {"L*": 79, "a*": 1, "b*": -2, "C*": 2}, "sunlight_absorbed_by_an_opaque_piece_percent": 36, "daylight_through_a_10_nm_film_percent": 26, "width_of_hyperbolic_range_eV": 0.0, "absorption_of_a_small_sphere_in_water_um2_per_um3": {"400 to 700 nm": 17, "700 to 1350 nm": 5.5}, "mean_interband_ε2_from_800_to_2500_nm": 43}, "structure": {"cell": {"a": 6.995, "c": 3.742}, "sites": [["Y", "3f", 0.4101, 0, 0], ["Ni", "1a", 0, 0, 0], ["Ni", "2d", "1/3", "2/3", 0.5], ["Zn", "3g", 0.7603, 0, 0.5]], "relaxed_in": "r²SCAN", "starting_structure": "a guess, made by putting other elements into another crystal's structure, and relaxing or resizing it with learned potentials"}, "ground_state": {"method": "r²SCAN", "program": "dft", "energy_above_hull_meV_per_atom": 12, "magnetic_order": "none"}, "notes_on_the_results": {"notes": ["The free electrons' plasma energy is 3.84 eV (3.2 across c and 4.9 along c). The plasmon is given for light polarised along c, where the crystal conducts best. With the transitions between bands, the lowest plasmon lies at 14.00 eV, where that polarisation's ε₁ rises through zero and ε₂, with the free electrons' part, is 0.62.", "For light polarised along c, the ε₂ of the transitions between bands is already over 1 at 0.3 eV, the lowest energy that is looked at, so no onset is given. A clear window, in which it stays under 1 just above the plasmon, is looked for only where the plasmon lies under 5 eV.", "At 633 nm, depending on the polarisation, it reflects 56% across c and 59% along c, a contrast of 3 points.", "The absorption of a small sphere of it in water has no strong, clear peak between 0.5 and 5 eV, but rises to 91 μm² per μm³ by 5 eV. The sphere's plasmon needs ε₁ near −3.5 and a small ε₂.", "The remaining notes are on the crystal's structure and ground state.", "The crystal lies 12 meV per atom above another structure of this formula, one built by analogy with a form of YPdZn, in space group Pnma."]}, "run_times": {"this_property": ["r²SCAN single point with independent-particle optics (9 atoms, 588 k-points, 142 bands, k·p interpolation between the k-points): 2.6 min on 4 vCPUs (Intel Xeon)."]}}